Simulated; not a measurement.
{"reaction": "[VO(H₂O)₅]²⁺ + NO₃⁻ ⇌ [VO(NO₃)(H₂O)₄]⁺ + H₂O", "what": "Binding of NO₃⁻, to give V(IV) with 1 × nitrate, at a net charge of +1", "ligand": {"name": "nitrate", "as_a_neutral_molecule": "HNO₃", "SMILES_without_its_movable_protons,_and_with_its_donors_numbered": "[O-:1][N+]([O-:2])=[O:3]"}, "about": "An equilibrium in water at 25 °C and infinite dilution, of the sort that decides what wet etches, cleans and polishes dissolve and keep in solution. A complex here has one central atom, and is given in its lowest form found, with whatever number of bound waters that has. Ions and ligands are crossed to fill series, so many of these species would really precipitate, polymerise or react further, or form too slowly to be seen, and none of that is considered.", "series": ["Binding of NO₃⁻, to give M(IV) with 1 × nitrate, at a net charge of +1", "Binding of L, with a charge of −1, to give V(IV) with 1 × L, at a net charge of +1", "Binding of NO₃⁻, to give V(IV) with n × nitrate, at a net charge of +2 − n"], "method": {"solvent": "There are two models of the water, both inside a continuum. The fuller one gives each solute 12 explicit outer waters, beyond any that are bound to its centre. The other has no outer waters. The continuum has no hydrogen bonds, and hydrates small or highly charged ions too weakly, so without outer waters a reaction that neutralises charge is often too favourable by many powers of ten.", "structures": "The learned potential OrbMol-v2, with a cheap continuum and corrections from DFT, searched the number of bound waters, the donors, the protons' places, the shape and the conformation. The lowest forms were then relaxed in B3LYP-D4 by PySCF, in C-PCM water with SMD's radii, with def2-SVP on H to F, def2-TZVP on heavier atoms (less the main groups' f functions), and diffuse functions on N, chalcogens and halogens. They were ranked by their free energy in ωB97M-V, the main method, less 8 kJ/mol for each bound water, which is our estimate of its gain from outer waters. The lowest was given outer waters, as were any close second and any likely form with one or two more bound waters, which may last only among outer ones. The lowest of those was then taken, by that method and the potential's vibrations, or by DFT's own where those were in doubt. It's used in every method. The model with no outer waters uses the form from which that cluster was begun, which needn't be its own lowest. Except under its clusters, a species is described below as it is with no outer waters.", "outer_waters": "The learned potential searched about 250 arrangements of the outer waters on that form, and B3LYP-D4 relaxed the whole of the likeliest cluster in which the solute keeps its protons and ligands. Its vibrations are from one-sided differences of DFT's forces, less the potential's estimate of their anharmonic error. A solute X has the chemical potential of X(H₂O)₁₂, less that of (H₂O)₁₂ at a twelfth of the liquid's concentration. One minimum so stands for the liquid's many arrangements. Bound waters may come off as it relaxes, which leaves more than 12 outer ones, and those further ones are subtracted at water's own chemical potential. The solute's conformation isn't searched again among the waters, so it may keep an inner hydrogen bond that they would really open. A free ligand, or an ion with only water's ligands, usually has the mean of two or three independent searches. Any CCSD(T) value with outer waters is ωB97M-V's, plus what CCSD(T) changes in the reaction without them, in which each proton is for this counted as H₃O⁺ less H₂O. There is none if a species has another form among the waters.", "free_energies": "All methods share the terms for nuclear motion: a rigid rotor with B3LYP-D4's unscaled harmonic vibrations, from differences of its forces, with Grimme's free-rotor entropy for modes under about 100 cm⁻¹. Small imaginary wavenumbers, which waters' nearly free turns often give, count as real. The terms include the spin's multiplicity and the symmetry number, which for a complex and its clusters is that of its donors on the nearest ideal polyhedron, halved if it's chiral and its ligand isn't. A linear complex has the whole molecule's, if that is larger. Other forms, conformers and orbital degeneracy aren't counted. Solutes are at 1 mol/L, and water is the pure liquid.", "energies": "Final energies are single points by PySCF, in the def2-TZVPD basis with density fitting, in SMD's continuum of water at 25 °C, with SMD18's radii for Br and I and at least 2 Å for each metal. Elements past Kr have def2's scalar-relativistic core potentials, and there is no other relativity, no spin–orbit coupling and no counterpoise correction. The second continuum is C-PCM, with 1.2 times the van der Waals radii (1.32 Å for H, and at least 2.4 Å for metals) and no surface tensions. The values in a vacuum are on the same structures. There most ions with two or more negative charges don't bind their last electrons, which only the basis holds in. Open shells are unrestricted. Several fillings of the centre's open shell were tried where its levels lie close.", "water": "With outer waters, a water molecule's chemical potential is the step from (H₂O)₁₂ to (H₂O)₁₃, by the means of about 16 searches of each. Without them, it's that of one molecule in the continuum, at 55.34 mol/L.", "properties": "Charges, spins and Wiberg's bond orders are of ωB97M-V's orbitals in SMD, in intrinsic atomic orbitals that are built on the free atoms' Hartree–Fock orbitals. The frontier levels are that calculation's too, where the lowest empty one is often a diffuse state, and the dipole is about the centre of mass.", "tests": "Of 464 species that were searched again with twice the starts, 13 came out over 14 kJ/mol lower with outer waters, which is 2.5 powers of ten in a constant, and 13 as much higher. The largest fall was 25 kJ/mol. Of 925 searches of outer waters on ions that had several, 1 ended over 25 kJ/mol above their middle one, or the lower of two. Such a stray is left out, but wouldn't be noticed in a complex with a ligand, which nearly always has only one. In 189 reactions with no outer waters, ωB97M-V/def2-QZVPPD was 2.9 kJ/mol from the main method on average (4.2% of their free energies' mean size). In 189 reactions with no outer waters, ωB97M-V by Psi4 was 0.9 kJ/mol from the main method on average (1.3% of their free energies' mean size).", "runs": "The runs below include those on rival forms, whose warnings needn't apply to the forms that are used."}, "doubts": ["Some of these results are doubtful; see the notes after them."], "results": [{"model": "with 12 outer waters", "equation": "[VO(H₂O)₅]²⁺ + NO₃⁻ ⇌ [VO(NO₃)(H₂O)₄]⁺ + H₂O", "known_error": "Against 553 binding constants that were measured, or follow from measured constants, ωB97M-V's values with 12 outer waters were 2.5 powers of ten off on average (50% of their mean size), with a mean error of +1.8. The other methods' average misses were: PBE0-D3(BJ) 3.3, r²SCAN-D4 2.9, CCSD(T) 2.5 (on 131). Between like-charged cases that differ only in the ion or the ligand, the 2741 changes were off by 67% of their measured mean size, and 92% of the 1754 of a power of ten or more had the right sign. Within one oxidation state, the 2708 changes were off by 67% of their measured mean size, and 92% of the 1736 of a power of ten or more had the right sign. The check of ωB97M-V, whose marks were 2 powers of ten, 50% and 85%, was missed. For the 270 with a ligand that we class, like this one, as binding by one donor, the mean error was +0.3, with a standard deviation of 1.9. For the 137 with this case's charges, the mean error was +1.3, with a standard deviation of 2.0. For the 6 with this ion, the mean error was +0.5, with a standard deviation of 1.4. For the 27 with this ligand, the mean error was +0.6, with a standard deviation of 1.5.", "scatter": "Independent searches of one solute's outer waters scatter by about 6 kJ/mol, which here is a standard deviation of about 1.3 in the value.", "log₁₀ K of binding": {"ωB97M-V": 1.8, "PBE0-D3(BJ)": 1.9, "r²SCAN-D4": 3.4}, "agreement": "The 3 methods agree in sign, and span 1.6, or 89% of ωB97M-V's value. They share the structures and the model of the water, whose errors aren't in that spread."}, {"model": "with no outer waters", "equation": "[VO(H₂O)₅]²⁺ + NO₃⁻ ⇌ [VO(NO₃)(H₂O)₄]⁺ + H₂O", "known_error": "Against 553 binding constants that were measured, or follow from measured constants, ωB97M-V's values with no outer waters were 9.3 powers of ten off on average (185% of their mean size), with a mean error of +9.3. The other methods' average misses were: PBE0-D3(BJ) 10.0, r²SCAN-D4 10.1, LC-ωPBE-D3(BJ) 10.4, CCSD(T) 9.1 (on 188). Between like-charged cases that differ only in the ion or the ligand, the 2741 changes were off by 121% of their measured mean size, and 93% of the 1754 of a power of ten or more had the right sign. Within one oxidation state, the 2708 changes were off by 120% of their measured mean size, and 93% of the 1736 of a power of ten or more had the right sign. The check of ωB97M-V, whose marks were 2 powers of ten, 50% and 85%, was missed. For the 270 with a ligand that we class, like this one, as binding by one donor, the mean error was +6.9, with a standard deviation of 5.1. For the 137 with this case's charges, the mean error was +7.7, with a standard deviation of 4.2. For the 6 with this ion, the mean error was +13.8, with a standard deviation of 3.5. For the 27 with this ligand, the mean error was +2.0, with a standard deviation of 1.7.", "log₁₀ K of binding": {"ωB97M-V": 2.9, "PBE0-D3(BJ)": 3.1, "r²SCAN-D4": 4.2, "LC-ωPBE-D3(BJ)": 2.4}, "agreement": "The 4 methods agree in sign, and span 1.8, or 62% of ωB97M-V's value. They share the structures and the model of the water, whose errors aren't in that spread.", "in_another_continuum": {"ωB97M-V in C-PCM": 7.0}}], "free_energy's_parts_kJ_per_mol": {"ωB97M-V energy in a vacuum": -844.7, "ωB97M-V SMD solvation": 817.0, "B3LYP-D4 nuclear motion, with spin and symmetry": 11.2, "total with no outer waters": -16.6, "ωB97M-V change to the model with outer waters": 6.3, "total with 12 outer waters": -10.3}, "species": [{"species": "[VO(H₂O)₅]²⁺", "spin": "doublet", "spins_tried": ["doublet"], "ωB97M-V_⟨S²⟩": 0.769, "coordination_number": 6, "shape": "octahedral", "opposite_each_other": ["H₂O and H₂O", "H₂O and H₂O", "H₂O and O"], "bonds_to_the_centre": [{"donor": "O", "B3LYP-D4_lengths_Å": [1.573], "ωB97M-V_bond_orders": [2.19]}, {"donor": "H₂O", "B3LYP-D4_lengths_Å": [2.045, 2.05, 2.056, 2.06, 2.234], "ωB97M-V_bond_orders": [0.35, 0.34, 0.34, 0.34, 0.18]}], "ωB97M-V_charges_e": {"V": 1.46, "H₂O, on average": 0.19, "O": -0.43}, "ωB97M-V_spin_on_the_centre": 1.16, "most_positive_proton": {"on": "O", "ωB97M-V_charge_e": 0.454, "B3LYP-D4_bond_length_Å": 0.973}, "ωB97M-V_levels_eV": {"highest filled": -10.952, "lowest empty": -0.241}, "ωB97M-V_dipole_D": 12.25, "ωB97M-V_SMD_solvation_energy_kJ_per_mol": -1002.0, "B3LYP-D4_zero_point_energy_kJ_per_mol": 335.9, "symmetry_number": 4, "searched": {"relaxations by the learned potential": 396, "constitutions ranked by DFT": 13, "forms that DFT began to relax": 12}, "other_forms": [{"form": "[VO(H₂O)₄]²⁺", "spin": "doublet", "shape": "square pyramidal", "donors": {"H₂O": 4, "O": 1}, "free_energy_above_it_with_no_outer_waters_kJ_per_mol": {"ωB97M-V": 27.4, "PBE0-D3(BJ)": 23.2, "r²SCAN-D4": 28.2, "LC-ωPBE-D3(BJ)": 22.7}}], "its_clusters_with_outer_waters": [{"hydrogen_bonds_given_to_the_outer_waters": 10, "hydrogen_bonds_taken_from_them": 0, "ωB97M-V_charge_on_them_e": 0.78, "B3LYP-D4_bonds_to_the_centre_Å": {"O": [1.588], "H₂O": [2.02, 2.03, 2.058, 2.071, 2.228]}, "ωB97M-V_chemical_potential_less_that_with_no_outer_waters_kJ_per_mol": -55.7}, {"hydrogen_bonds_given_to_the_outer_waters": 9, "hydrogen_bonds_taken_from_them": 1, "ωB97M-V_charge_on_them_e": 0.7, "B3LYP-D4_bonds_to_the_centre_Å": {"O": [1.583], "H₂O": [2.028, 2.031, 2.039, 2.042, 2.388]}, "ωB97M-V_chemical_potential_less_that_with_no_outer_waters_kJ_per_mol": -37.8}, {"hydrogen_bonds_given_to_the_outer_waters": 10, "hydrogen_bonds_taken_from_them": 2, "ωB97M-V_charge_on_them_e": 0.74, "B3LYP-D4_bonds_to_the_centre_Å": {"O": [1.584], "H₂O": [2.012, 2.02, 2.05, 2.074, 2.325]}, "ωB97M-V_chemical_potential_less_that_with_no_outer_waters_kJ_per_mol": -48.5}]}, {"species": "NO₃⁻", "spin": "singlet", "ωB97M-V_most_negative_donor's_charge_e": -0.6, "ωB97M-V_levels_eV": {"highest filled": -9.76, "lowest empty": 1.329}, "ωB97M-V_dipole_D": 0.0, "ωB97M-V_SMD_solvation_energy_kJ_per_mol": -255.6, "B3LYP-D4_zero_point_energy_kJ_per_mol": 36.6, "symmetry_number": 6, "searched": {"relaxations by the learned potential": 132, "constitutions ranked by DFT": 1, "forms that DFT began to relax": 1}, "its_clusters_with_outer_waters": [{"hydrogen_bonds_given_to_the_outer_waters": 0, "hydrogen_bonds_taken_from_them": 5, "ωB97M-V_charge_on_them_e": -0.22, "ωB97M-V_chemical_potential_less_that_with_no_outer_waters_kJ_per_mol": 8.0}, {"hydrogen_bonds_given_to_the_outer_waters": 0, "hydrogen_bonds_taken_from_them": 5, "ωB97M-V_charge_on_them_e": -0.22, "ωB97M-V_chemical_potential_less_that_with_no_outer_waters_kJ_per_mol": 6.3}, {"hydrogen_bonds_given_to_the_outer_waters": 0, "hydrogen_bonds_taken_from_them": 6, "ωB97M-V_charge_on_them_e": -0.24, "ωB97M-V_chemical_potential_less_that_with_no_outer_waters_kJ_per_mol": 8.5}]}, {"species": "[VO(NO₃)(H₂O)₄]⁺", "spin": "doublet", "spins_tried": ["doublet"], "ωB97M-V_⟨S²⟩": 0.769, "coordination_number": 6, "shape": "distorted octahedral", "opposite_each_other": ["H₂O and H₂O", "H₂O and O", "H₂O and O of NO₃"], "bonds_to_the_centre": [{"donor": "O of NO₃", "B3LYP-D4_lengths_Å": [2.021], "ωB97M-V_bond_orders": [0.39]}, {"donor": "O", "B3LYP-D4_lengths_Å": [1.575], "ωB97M-V_bond_orders": [2.16]}, {"donor": "H₂O", "B3LYP-D4_lengths_Å": [2.038, 2.057, 2.076, 2.25], "ωB97M-V_bond_orders": [0.36, 0.33, 0.32, 0.17]}], "ωB97M-V_charges_e": {"V": 1.44, "NO₃": -0.68, "O": -0.45, "H₂O, on average": 0.17}, "ωB97M-V_spin_on_the_centre": 1.16, "most_positive_proton": {"on": "O", "ωB97M-V_charge_e": 0.451, "B3LYP-D4_bond_length_Å": 0.973}, "ωB97M-V_levels_eV": {"highest filled": -10.754, "lowest empty": -0.191}, "ωB97M-V_dipole_D": 19.7, "ωB97M-V_SMD_solvation_energy_kJ_per_mol": -409.8, "B3LYP-D4_zero_point_energy_kJ_per_mol": 313.3, "symmetry_number": 1, "searched": {"relaxations by the learned potential": 176, "constitutions ranked by DFT": 18, "forms that DFT began to relax": 9}, "B3LYP-D4_harmonic_wavenumbers_cm⁻¹": "17 53 80 102 116 125 138 150 168 176 197 201 221 249 251 256 297 299 339 370 400 429 458 465 525 635 693 698 726 773 814 818 1048 1077 1315 1500 1563 1576 1585 1589 3482 3722 3728 3754 3766 3796 3802 3834", "B3LYP-D4_atoms_Å": "V 0.000 0.000 0.000; O -0.724 -0.918 -1.648; N -1.857 -0.792 -2.264; O -2.764 -0.128 -1.747; O -1.975 -1.351 -3.345; O 0.286 1.445 -0.559; O -0.349 -1.999 0.972; O 1.768 -0.921 -0.506; O 0.824 0.382 1.867; O -1.874 0.271 0.753; H 0.821 1.309 2.161; H -2.506 0.282 -0.004; H -1.038 -2.073 1.651; H 2.402 -1.117 0.206; H 0.400 -2.531 1.285; H 1.737 -1.706 -1.081; H 0.499 -0.149 2.615; H -2.023 1.078 1.275", "its_clusters_with_outer_waters": [{"hydrogen_bonds_given_to_the_outer_waters": 7, "hydrogen_bonds_taken_from_them": 3, "ωB97M-V_charge_on_them_e": 0.5, "B3LYP-D4_bonds_to_the_centre_Å": {"O of NO₃": [2.04], "O": [1.592], "H₂O": [2.012, 2.017, 2.031, 2.287]}, "ωB97M-V_chemical_potential_less_that_with_no_outer_waters_kJ_per_mol": -42.5}], "the_first_cluster's_B3LYP-D4_atoms_Å": "V 0.000 0.000 0.000; O -0.418 -1.169 -1.619; N -0.859 -0.801 -2.773; O -1.127 0.375 -2.990; O -0.988 -1.687 -3.629; O 0.685 1.244 -0.719; O -1.002 -1.716 1.131; O 1.573 -1.238 0.209; O 0.311 0.678 1.889; O -1.929 0.587 0.022; H -0.055 1.564 2.159; H -2.579 -0.042 -0.411; H -1.752 -1.395 1.656; H 2.081 -1.233 1.080; H -0.493 -2.313 1.743; H 1.406 -2.199 -0.016; H 0.306 0.066 2.673; H -2.335 0.896 0.886; O 0.056 -3.480 2.874; H 0.960 -3.815 2.682; H -0.570 -4.190 2.588; O 0.553 -1.007 3.961; H 0.221 -1.917 3.789; H 0.334 -0.795 4.880; O -0.733 3.076 2.402; H -0.558 3.503 1.522; H -0.354 3.658 3.078; O -1.687 -5.281 1.744; H -2.015 -4.766 0.970; H -2.482 -5.532 2.238; O -0.501 -4.192 -2.455; H -0.617 -3.373 -2.984; H -0.521 -4.929 -3.084; O 2.661 -4.155 2.088; H 3.198 -4.923 2.336; H 2.448 -4.265 1.142; O 1.102 -3.834 -0.260; H 0.398 -4.027 0.381; H 0.669 -3.997 -1.131; O -2.989 1.528 2.253; H -2.994 0.888 2.981; H -2.264 2.160 2.470; O -2.337 -3.577 -0.403; H -1.781 -2.920 0.076; H -1.773 -3.881 -1.147; O 2.910 -1.409 2.474; H 2.220 -1.220 3.144; H 2.972 -2.390 2.455; O -0.286 3.865 -0.145; H 0.405 4.528 -0.295; H 0.101 3.021 -0.456; O -3.555 -1.145 -1.188; H -4.487 -1.108 -0.928; H -3.258 -2.059 -0.971"}], "notes_on_the_results": {"doubts": ["[VO(H₂O)₅]²⁺: In a cluster with outer waters: It has an imaginary wavenumber of 115i cm⁻¹, which was counted as real, so it may not be a minimum."]}, "run_times": ["a search by a learned potential (OrbMol-v2, with a cheap continuum), with single points by B3LYP-D4 in C-PCM water in PySCF, 4 runs (3 to 20 atoms): 18 to 168 s each on 8 vCPUs (AMD EPYC, Intel Xeon).", "relaxation of the likeliest forms by B3LYP-D4 in C-PCM water, in PySCF, 4 runs (17 to 18 atoms): 170 to 1,447 s each on 8 vCPUs (AMD EPYC).", "a search by a learned potential (OrbMol-v2, with a cheap continuum), with single points and forces by B3LYP-D4 in C-PCM water in PySCF, 2 runs (17 to 18 atoms): 227 to 654 s each on 8 vCPUs (AMD EPYC, Intel Xeon).", "relaxation of the likeliest forms by B3LYP-D4 in C-PCM water, in PySCF, 2 runs (3 to 4 atoms): 17 to 21 s each on 4 vCPUs (AMD EPYC).", "vibrations by B3LYP-D4 in C-PCM water, in PySCF, 2 runs (3 to 4 atoms): 5 to 14 s each on 4 vCPUs (AMD EPYC, Intel Xeon).", "def2-TZVPD single points in PySCF, in four functionals in SMD water, and in ωB97M-V also in C-PCM and a vacuum, 11 runs (3 to 18 atoms): 11 to 1,109 s each on 4 vCPUs (AMD EPYC).", "vibrations by B3LYP-D4 in C-PCM water, in PySCF, 4 runs (14 to 18 atoms): 173 to 447 s each on 16 vCPUs (AMD EPYC, Intel Xeon).", "a search of outer waters by a learned potential (OrbMol-v2, with a cheap continuum), 7 runs (40 to 54 atoms): 620 to 1,381 s each on 32 vCPUs (AMD EPYC, Intel Xeon).", "relaxation with outer waters by B3LYP-D4 in C-PCM water, in PySCF, 7 runs (40 to 54 atoms): 320 to 3,134 s each on 16 vCPUs (AMD EPYC, Intel Xeon).", "vibrations with outer waters by B3LYP-D4 in C-PCM water, in PySCF, 16 runs (40 to 54 atoms): 1,091 to 2,217 s each on 32 vCPUs (AMD EPYC, Intel Xeon).", "def2-TZVPD single points in PySCF, in three functionals in SMD water, 3 runs (53 atoms): 1,450 to 1,956 s each on 16 vCPUs (AMD EPYC, Intel Xeon).", "def2-TZVPD single points in PySCF, in three functionals in SMD water, 3 runs (40 atoms): 1,095 to 1,129 s each on 8 vCPUs (Intel Xeon).", "def2-TZVPD single points in PySCF, in three functionals in SMD water (54 atoms): 1,436 s on 32 vCPUs (Intel Xeon)."]}